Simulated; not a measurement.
{"formula": "C10H20O4", "space_group": "P-1", "property": "refractive index and optical absorption", "method": {"name": "r²SCAN+rVV10 by independent particles, moved to HSE06's gap, without excitons, local fields, phonons or spin–orbit coupling", "program": "dft", "known_error": "In our tests on three crystals of molecules or rare-gas atoms the refractive index was 6 to 9% too high, partly because their relaxed cells are denser than the measured ones."}, "notes": ["The onsets rest on HSE06's gap, which is too narrow in such crystals, and leave out excitons, which lower a real edge and so take back much of that error, or reverse it. In our two tests, that gap lay 0.3 and 0.4 eV above the measured edge of absorption.", "The remaining notes are on the crystal's structure and ground state.", "In a crystal of molecules, the gap in r²SCAN+rVV10 was typically 35 to 45% narrower than by G₀W₀ in our tests."], "structure": {"cell": {"a": 5.669, "b": 5.923, "c": 17.741, "alpha": 82.4, "beta": 86.65, "gamma": 61.44}, "sites": [["C", "2i", 0.0006, 0.065, 0.3729], ["C", "2i", 0.0338, 0.3079, 0.3663], ["C", "2i", 0.0789, 0.391, 0.1572], ["C", "2i", 0.1164, 0.6321, 0.1463], ["C", "2i", 0.1548, 0.1247, 0.8501], ["C", "2i", 0.1527, 0.3393, 0.2886], ["C", "2i", 0.2395, 0.4554, 0.6251], ["C", "2i", 0.2287, 0.2783, 0.4276], ["C", "2i", 0.2512, 0.641, 0.0697], ["C", "2i", 0.2942, 0.6063, 0.2118], ["H", "2i", 0.078, 0.9631, 0.5709], ["H", "2i", 0.0686, 0.5914, 0.8834], ["H", "2i", 0.1234, 0.9566, 0.8493], ["H", "2i", 0.1392, 0.9187, 0.6699], ["H", "2i", 0.1394, 0.6208, 0.0251], ["H", "2i", 0.1915, 0.8922, 0.3658], ["H", "2i", 0.1509, 0.2502, 0.4838], ["H", "2i", 0.2216, 0.2785, 0.6309], ["H", "2i", 0.2565, 0.1466, 0.7977], ["H", "2i", 0.2705, 0.2194, 0.1478], ["H", "2i", 0.2554, 0.45, 0.4244], ["H", "2i", 0.2764, 0.0049, 0.9584], ["H", "2i", 0.3213, 0.4772, 0.5689], ["H", "2i", 0.308, 0.7839, 0.2133], ["H", "2i", 0.3524, 0.17, 0.2819], ["H", "2i", 0.3819, 0.4358, 0.6676], ["H", "2i", 0.4257, 0.1106, 0.4219], ["H", "2i", 0.4096, 0.8759, 0.0725], ["H", "2i", 0.4556, 0.4776, 0.0709], ["H", "2i", 0.4985, 0.4459, 0.2062], ["O", "2i", 0.0201, 0.6423, 0.769], ["O", "2i", 0.1833, 0.5632, 0.2827], ["O", "2i", 0.2539, 0.8803, 0.0491], ["O", "2i", 0.3263, 0.0829, 0.9118]], "relaxed_in": "r²SCAN+rVV10", "starting_structure": "a measured one from the Crystallography Open Database"}, "values": {"refractive_index_at_long_wavelengths": 1.57, "electronic_permittivity": 2.45, "refractive_index_at_589_nm": 1.58, "refractive_index_at_589_nm_by_polarisation": {"at 57° from b": 1.57, "at 41° from a": 1.58, "at 44° from c": 1.59}, "birefringence_at_long_wavelengths": 0.02, "birefringence_at_589_nm": 0.02, "abbe_number": 75, "onset_of_direct_absorption_at_1_per_μm_eV": 7.26, "onset_above_band_gap_eV": 0.25, "onset_of_direct_absorption_at_10_per_μm_eV": 8.04, "direct_absorption_at_589_nm_per_μm": 0, "efficiency_of_an_ideal_solar_cell_0.5_μm_thick_by_direct_absorption_percent": 0.0}, "ground_state": {"method": "r²SCAN+rVV10", "program": "dft", "energy_above_hull_meV_per_atom": 137, "magnetic_order": "none"}, "notes_on_the_results": {"notes": ["Every transition is moved up by 1.25 eV, which makes the least direct gap 7.07 eV, as in HSE06. The band gap in HSE06 is 7.01 eV, and without phonons nothing is absorbed between the two.", "The transition across r²SCAN+rVV10's least direct gap, at Γ, is weak: its Kane energy 2|p|²/m is 0.10 eV, as a mean over polarisations. That is summed over the 2 transitions within about 0.03 eV of the lowest. The first transition at that point whose mean Kane energy is 1 eV or more lies 1.62 eV higher.", "Some polarisation reaches 1 per μm at 7.08 eV, and at 7.65 eV all of them do, a spread of 0.57 eV. The first polarisation lies at 23° from c and the last at 29° from a, 75° apart. In between, the strongest absorption falls back to 1.5 per μm, at 7.22 eV.", "The remaining notes are on the crystal's structure and ground state.", "Its volume ends 8% smaller than in the measured structure from which it began. The calculation leaves out thermal and zero-point expansion."]}, "run_times": {"this_property": ["HSE06 single point with band energies (68 atoms, 16 k-points, bands at 5 k-points): 28 s on 32 vCPUs (Intel Xeon).", "r²SCAN+rVV10 single point with independent-particle optics (68 atoms, 40 k-points, 20-point k-mesh for the optics, 234 bands, k·p interpolation between the k-points): 58 s on 16 vCPUs (Intel Xeon).", "r²SCAN+rVV10 single point with independent-particle optics (68 atoms, 40 k-points, 1 k-point for the optics, 107 empty bands): 41 s on 16 vCPUs (Intel Xeon).", "Together these used 41 vCPU-minutes."]}}